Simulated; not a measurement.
{"formula": "CsCl", "space_group": "Pm-3m", "property": "the optical frequencies, with the atoms that move in each", "method": {"name": "lattice dynamics at Γ, starting from the crystal as relaxed in rev-vdW-DF2", "program": "VASP 6.6.1", "run_in": "rev-vdW-DF2", "as_run": ["VASP calculated the vibrations at Γ from displacements in rev-vdW-DF2, for the relaxed crystal."], "in_general": "The harmonic frequencies at the zone centre of the primitive cell are calculated in the ground state's own method and magnetic order, for a metal or an insulator. They leave out the longitudinal shift, anharmonicity and the rest of the zone, so they can't show that a crystal is stable. Against 15 or more crystals' measurements, r²SCAN's and HSE06's highest frequency was typically 2 or 3% off, more if soft. Our DFT code gives the force constants, or VASP the forces on displaced atoms, from which our own scripts take them. The scripts impose the crystal's symmetry and the acoustic sum rule, and find the modes."}, "notes": ["VASP calculated the vibrations at Γ from displacements in rev-vdW-DF2, for the relaxed crystal."], "structure": {"cell": {"a": 4.097}, "sites": [["Cs", "1a", 0, 0, 0], ["Cl", "1b", 0.5, 0.5, 0.5]], "relaxed_in": "rev-vdW-DF2", "starting_structure": "a measured one from the Crystallography Open Database"}, "values": {"lowest_optical_vibration_at_Γ_in_cm⁻¹": 100, "highest_vibration_at_Γ_without_the_longitudinal_shift_in_cm⁻¹": 100}, "notes_on_the_results": {"notes": ["Optical vibrations at Γ in cm⁻¹: 100 (×3). Its kinetic energy is 79% Cl and 21% Cs. In a polar crystal these are the transverse frequencies.", "Each element's frequency in cm⁻¹, if one of its atoms moved in every primitive cell, all in step, with the other atoms held, as a root mean square over sites and directions: Cs 46 and Cl 89. The root mean square of all the frequencies at Γ, with the three acoustic ones as zero, is 71 cm⁻¹."]}, "run_times": {"this_calculation": ["VASP, rev-vdW-DF2 forces in one displaced cell for Γ phonons, 2 runs (2 atoms, 128 k-points): 23 to 31 s each on 16 vCPUs (AMD EPYC)."]}}